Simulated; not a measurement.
{"formula": "Na2LiIBr6", "space_group": "P1", "property": "Bader charges", "method": {"name": "r²SCAN+rVV10, with Bader's analysis of the density", "program": "our DFT code", "known_error": "In our tests on over 100 crystals, our DFT code's and VASP's mean charges of an element differed by 0.01 e in the median, and by about 0.3 e at most, in perchlorates, where our DFT code's match a calculation with all the electrons."}, "notes": ["Sites are numbered by element in the order of the structure's list, and are given only where an element's atoms differ by 0.05 e or more.", "A Bader charge is not an oxidation state: in a salt it's usually smaller, and in an alloy it also counts how the atoms share the space.", "Our own script averages the atoms' charges, and gives any maximum of the density on a bond between two like atoms of a non-metal or metalloid to those atoms.", "The values leave out spin–orbit coupling.", "The remaining notes are on the crystal's structure and ground state.", "The gap of a halide in r²SCAN+rVV10 is typically 25 to 35% too narrow, by our tests."], "structure": {"cell": {"a": 6.892, "b": 7.475, "c": 7.525, "alpha": 63.88, "beta": 87.36, "gamma": 65.18}, "sites": [["Na", "1a", 0, 0, 0], ["Na", "1a", 0.5022, 0.9261, 0.5502], ["Li", "1a", 0.1757, 0.5695, 0.6047], ["I", "1a", 0.7027, 0.5561, 0.114], ["Br", "1a", 0.1454, 0.9476, 0.3733], ["Br", "1a", 0.2726, 0.1661, 0.7657], ["Br", "1a", 0.5019, 0.3724, 0.3929], ["Br", "1a", 0.5981, 0.4219, 0.8679], ["Br", "1a", 0.809, 0.73, 0.319], ["Br", "1a", 0.9158, 0.7557, 0.8158]], "relaxed_in": "r²SCAN+rVV10", "starting_structure": "a calculated one from the Alexandria database"}, "values": {"mean_charges_e": {"Na": 0.88, "Li": 0.91, "I": 0.79, "Br": -0.58}, "charges_of_unlike_sites_e": {"Br1": -0.81, "Br2": -0.78, "Br3": -0.36, "Br4": -0.46, "Br5": -0.47, "Br6": -0.56}, "mean_basin_volumes_Å3": {"Na": 10.2, "Li": 3.9, "I": 31.1, "Br": 41.4}}, "ground_state": {"method": "r²SCAN+rVV10", "program": "our DFT code", "energy_above_hull_meV_per_atom": 80, "magnetic_order": "none"}, "notes_on_the_results": {"notes": ["The basins leave out 2% of the cell, where the density is under 0.001 electrons per bohr³."]}, "run_times": {"this_property": ["Our DFT code, r²SCAN+rVV10 single point with Bader charges (10 atoms, 150 k-points): 11 s on 16 vCPUs (AMD EPYC)."]}}